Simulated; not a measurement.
{"formula": "LiVO2(TeO3)", "space_group": "P2_12_12_1", "property": "Raman spectrum", "method": {"name": "harmonic modes at Γ, from force constants, Born charges and Raman tensors by perturbation theory in r²SCAN, with Placzek's formula for a powder's areas at 532 nm and 300 K, off resonance", "program": "The DFT code, with our own scripts for the modes, their symmetries and their areas", "known_error": "In our tests on 40 insulators, half of 110 measured Raman lines were met within 1.4%, and nine in ten within 7%; the line of largest area was the one that is measured strongest in 8 of 10 crystals (whose spectra we took from memory), and no efficiency was set against a measured one."}, "notes": ["Strongest means of largest area. Widths aren't calculated, and a narrow line may stand taller.", "Stability away from Γ wasn't calculated.", "The values leave out spin–orbit coupling.", "The remaining notes are on the crystal's structure and ground state.", "In a chromate or an alkali metal's vanadate, the gap in r²SCAN can be too wide, as four were by 15 to 23% in our tests."], "caution": "Some of these results are doubtful; see the notes after them.", "values": {"lines_allowed_by_symmetry": 93, "strongest_line_cm-1": 775, "strongest_line_percent_of_area": 13, "strongest_line_efficiency_1e-9_per_cm_per_sr": 680, "total_efficiency_1e-9_per_cm_per_sr": 5200, "lines": [{"frequency_cm-1": 67, "symmetry": "B1", "area_percent_of_strongest": 3, "kinetic_energy_and_motion": "Te 49%, O 30%, V 20%"}, {"frequency_cm-1": 69, "symmetry": "A", "area_percent_of_strongest": 48, "kinetic_energy_and_motion": "Te 53%, O 32%"}, {"frequency_cm-1": 109, "symmetry": "A", "area_percent_of_strongest": 79, "kinetic_energy_and_motion": "O 70%, V 19%; shifts VO₄ groups"}, {"frequency_cm-1": 151, "symmetry": "A", "area_percent_of_strongest": 96, "kinetic_energy_and_motion": "O 76%; turns VO₄ groups"}, {"frequency_cm-1": 386, "symmetry": "A", "area_percent_of_strongest": 27, "kinetic_energy_and_motion": "O 54%, V 24%, Li 19%; bends VO₄ groups"}, {"frequency_cm-1": 485, "symmetry": "A", "area_percent_of_strongest": 34, "kinetic_energy_and_motion": "O 79%"}, {"frequency_cm-1": 606, "symmetry": "A", "area_percent_of_strongest": 33, "kinetic_energy_and_motion": "O 93%; stretches V–O antisymmetrically"}, {"frequency_cm-1": 775, "symmetry": "A", "area_percent_of_strongest": 100, "kinetic_energy_and_motion": "O 85%; stretches Te–O"}, {"frequency_cm-1": 942, "symmetry": "A", "area_percent_of_strongest": 55, "kinetic_energy_and_motion": "O 77%, V 23%; stretches V–O"}, {"frequency_cm-1": 956, "symmetry": "B3", "area_percent_of_strongest": "<1", "kinetic_energy_and_motion": "O 73%, V 26%; stretches V–O antisymmetrically"}], "other_lines_cm-1": [80, 93, 94, 95, 100, 115, 120, 121, 126, 133, 145, 148, 148, 165, 174, 174, 181, 184, 185, 193, 195, 195, 198, 202], "optical_modes_by_where_symmetry_allows_them": {"Raman": "24A", "Raman and infrared": "23B1 + 23B2 + 23B3"}, "mean_electronic_permittivity": 4.39}, "structure": {"cell": {"a": 5.131, "b": 8.329, "c": 9.579}, "sites": [["Li", "4a", 0.0372, 0.1197, 0.0263], ["V", "4a", 0.0421, 0.4769, 0.1481], ["Te", "4a", 0.0374, 0.1844, 0.6468], ["O", "4a", 0.1591, 0.5079, 0.3094], ["O", "4a", 0.1644, 0.0233, 0.5315], ["O", "4a", 0.1834, 0.6762, 0.0812], ["O", "4a", 0.2157, 0.1004, 0.8079], ["O", "4a", 0.2128, 0.3246, 0.0895]], "relaxed_in": "r²SCAN", "starting_structure": "a calculated one from the Materials Project"}, "ground_state": {"method": "r²SCAN", "program": "dft", "energy_above_hull_meV_per_atom": 0, "magnetic_order": "none"}, "notes_on_the_results": {"notes": ["Of the 93 lines, 10 are described in full, and 59 of the highest aren't listed at all. What is described has about 61% of the area, and takes in the 8 strongest.", "The line at 151 cm⁻¹ is 96% as strong as the strongest, so a small error could make them change places.", "Polar modes are given at their transverse frequencies, with only the Raman area that is scattered near those. Their longitudinal and oblique waves scatter at other frequencies, up to 962 cm⁻¹, and are left out of the lines, the total and the shares.", "The remaining notes are on the crystal's structure and ground state.", "Learned potentials relaxed some other structures of this formula and put them higher, and DFT didn't calculate them, so one may still be lower."]}, "run_times": {"this_property": ["r²SCAN DFPT Γ-point phonons, permittivity and Born charges with their ground state (32 atoms, 24 k-points, 96-point k-mesh for the field's response in a reduced basis): 28 min on 16 vCPUs (Intel Xeon).", "r²SCAN DFPT Raman tensors and χ⁽²⁾ with their ground state (32 atoms, 12 k-points, 96-point k-mesh for the field's response in a reduced basis): 27 min on 16 vCPUs (AMD EPYC).", "Together these used 15 vCPU-hours."]}}